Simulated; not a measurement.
{"formula": "Sc6CuP2", "space_group": "P-62m", "property": "electric field gradients and quadrupole couplings", "method": {"name": "r²SCAN", "program": "dft", "known_error": "In our tests on 74 crystals, none a known magnet or with a U, 83 quadrupole couplings lay typically 10% from the measured ones, but small ones can be far off, and in four salts with nearly degenerate d orbitals Fe's Mössbauer splittings were mostly 1.6 to 3 times too large."}, "notes": ["The gradients are for atoms at rest. Vzz is the tensor's principal value of largest size. A coupling is the size of eQVzz/h, for the isotope's tabulated quadrupole moment Q (Stone, IAEA, INDC(NDS)-0833, 2021). A site's number counts its element's sites in the structure's order.", "The gradients are those of the magnetic state, whose order, uneven filling of the orbitals or slight distortion can give a site a gradient or an asymmetry that the structure's symmetry forbids. Where it makes a site's atoms differ, the largest is given. An NQR line leaves out the hyperfine field of that order, which would split it.", "The remaining notes are on the crystal's structure and ground state.", "r²SCAN can give a metal moments that are too large, or that the real one lacks, and can choose the wrong order."], "caution": "Some of these results are doubtful; see the notes after them.", "structure": {"cell": {"a": 7.216, "c": 3.835}, "sites": [["Sc", "3f", 0.414, 0, 0], ["Sc", "3g", 0.7466, 0, 0.5], ["Cu", "1a", 0, 0, 0], ["P", "2d", "1/3", "2/3", 0.5]], "relaxed_in": "r²SCAN", "starting_structure": "a calculated one from the Alexandria database"}, "values": {"sites": {"Sc1": {"Vzz_1e21_V_per_m2": -2.15, "asymmetry": 0.03, "isotope": "45Sc", "quadrupole_coupling_size_MHz": 11.4, "highest_NQR_line_MHz": 2.45}, "Sc2": {"Vzz_1e21_V_per_m2": 1.39, "asymmetry": 0.28, "isotope": "45Sc", "quadrupole_coupling_size_MHz": 7.37, "highest_NQR_line_MHz": 1.57}, "Cu": {"Vzz_1e21_V_per_m2": 2.77, "asymmetry": 0.0, "Vzz_axis": "along c", "isotope": "63Cu", "quadrupole_coupling_size_MHz": 14.7, "highest_NQR_line_MHz": 7.36}, "P": {"Vzz_1e21_V_per_m2": 0.32, "asymmetry": 0.0}}}, "ground_state": {"method": "r²SCAN", "program": "dft", "energy_above_hull_meV_per_atom": 59, "magnetic_order": "ferromagnetic"}, "notes_on_the_results": {"notes": ["By Löwdin's projections, Cu's d orbitals hold 9.62 electrons, and dxy + dx²−y² − (dxz + dyz)/2 − dz² is +0.03, with z along the axis of Vzz. These counts move charge from anions to cations, so they compare only between sites with like neighbours, and to about 0.03 electron. A positive imbalance makes Vzz more positive, but uneven p orbitals, which aren't counted, often outweigh it.", "At Sc1, Sc2 and P, a coarser mesh of k-points may change the gradient by up to a quarter, or by 0.04 × 10²¹ V/m² where it is small."]}, "run_times": {"this_property": ["r²SCAN single point with electric field gradients, 2 runs (9 atoms, spin-polarised): 47 s (1,377 k-points) and 82 s (3,024 k-points) on 16 vCPUs (AMD EPYC).", "r²SCAN single point (9 atoms, 637 k-points, spin-polarised): 95 s on 4 vCPUs (AMD EPYC).", "Together these used 41 vCPU-minutes."]}}